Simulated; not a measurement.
{"formula": "Ca3AgSn", "space_group": "Cmcm", "property": "Bader charges", "method": {"name": "r²SCAN, with Bader's analysis of the density", "program": "our DFT code", "known_error": "In our tests on over 100 crystals, our DFT code's and VASP's mean charges of an element differed by 0.01 e in the median, and by about 0.3 e at most, in perchlorates, where our DFT code's match a calculation with all the electrons."}, "notes": ["Sites are numbered by element in the order of the structure's list, and are given only where an element's atoms differ by 0.05 e or more.", "A Bader charge is not an oxidation state: in a salt it's usually smaller, and in an alloy it also counts how the atoms share the space.", "Our own script averages the atoms' charges, and gives any maximum of the density on a bond between two like atoms of a non-metal or metalloid to those atoms.", "Electrons between the atoms, as in an electride, count as an atom's unless the density has a maximum there.", "The values leave out spin–orbit coupling."], "structure": {"cell": {"a": 5.389, "b": 20.609, "c": 5.395}, "sites": [["Ca", "4c", 0, 0.0751, 0.25], ["Ca", "4c", 0, 0.2499, 0.25], ["Ca", "4c", 0, 0.425, 0.25], ["Ag", "4c", 0, 0.6568, 0.25], ["Sn", "4c", 0, 0.8393, 0.25]], "relaxed_in": "r²SCAN", "starting_structure": "a calculated one from the Alexandria database"}, "values": {"mean_charges_e": {"Ca": 1.26, "Ag": -1.65, "Sn": -2.13}, "charges_of_unlike_sites_e": {"Ca1": 1.22, "Ca2": 1.34, "Ca3": 1.21}, "mean_basin_volumes_Å3": {"Ca": 17.9, "Ag": 45.0, "Sn": 51.0}}, "ground_state": {"method": "r²SCAN", "program": "our DFT code", "energy_above_hull_meV_per_atom": 113, "magnetic_order": "none"}, "run_times": {"this_property": ["Our DFT code, r²SCAN single point with Bader charges (10 atoms, 320 k-points): 35 s on 4 vCPUs (AMD EPYC)."]}}